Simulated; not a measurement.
{"formula": "Ag2HgI4", "space_group": "P-42m", "property": "point defect", "of": {"defect": "Hg on Ag's site"}, "method": {"name": "r²SCAN+rVV10 supercell at one k-point, searched from several starting structures in PBEsol, corrected for its size, and set against HSE06's band edges", "program": "VASP 6.6.1, with our DFT code for the band edges and the permittivity, and pydefect 0.10.1 for the correction"}, "notes": ["Charges from +1 to −1 were calculated, in a supercell of 56 atoms whose images lie 12.7 Å apart. There, at one mean-value k-point, away from Γ, VASP relaxed ten defect structures with PBEsol, and then, with r²SCAN+rVV10, the best at each charge that the defect held. A relaxation stops, often at its first step in the second functional, once it is predicted to gain under 4 meV more in the first or 8 meV in the second, and that gain is counted. One that runs out of steps may have up to 50 meV left. The size correction (after Kumagai and Oba) uses a static permittivity of 8.7 to 9.2 by axis.", "Only the nearest neighbours are listed, so longer bonds may be left out.", "The remaining notes are on the crystal's structure and ground state.", "r²SCAN+rVV10 puts Cu's and Ag's filled d levels too high, so such a compound's gap is typically 1 to 2 eV too narrow, and can close.", "With spin–orbit coupling a gap in r²SCAN+rVV10 is usually too narrow, so it needn't be nearer the real one than the gap without."], "caution": "Some of these results are doubtful; see the notes after them.", "structure": {"cell": {"a": 6.369, "c": 6.322}, "sites": [["Ag", "2e", 0.5, 0, 0], ["Hg", "1b", 0.5, 0.5, 0.5], ["I", "4n", 0.2319, 0.2319, 0.2668]], "relaxed_in": "r²SCAN+rVV10", "starting_structure": "a calculated one from the Materials Project"}, "values": {"host_band_gap_eV": 2.03, "stable_charges": [1, -1], "further_charges_may_be_stable": true, "transition_levels": [{"charges": "+1/-1", "above_valence_band_eV": 1.53, "below_conduction_band_eV": 0.5}], "formation_energy_with_fermi_level_at_valence_band_top_eV": {"+1": -0.72, "-1": 2.34}, "formation_energy_with_fermi_level_in_mid_gap_eV": 0.29, "growth_for_these_energies": {"chemical_potentials_from_elements_at_0_K_eV": {"Hg": -0.18, "Ag": -0.13}, "in_equilibrium_with": ["the phases into which the crystal would decompose, in its place", "solid AgI from the Materials Project", "solid HgI₂ from the Materials Project", "solid HgI from the Materials Project"]}}, "ground_state": {"method": "r²SCAN+rVV10", "program": "our DFT code", "energy_above_hull_meV_per_atom": 9, "magnetic_order": "none"}, "notes_on_the_results": {"notes": ["Aligned by the mean electrostatic potential, HSE06's valence-band top lies 0.41 eV below r²SCAN+rVV10's, and its conduction-band bottom 0.28 eV above r²SCAN+rVV10's, whose gap is 1.34 eV with the supercell's settings. These values leave out spin–orbit coupling, which narrows the ground state's gap by 0.22 eV. Unless it is said below, a deep level stays put while those edges move, so its depth changes by that edge's shift.", "The level (+1/−1) takes more than one electron at once, but there the charge 0 lies 0.10 eV higher with its electron self-trapped (and its self-interaction taken out), so near that a negative U isn't shown.", "At a charge of +1, it has 4 I at 2.82 Å, where Ag had 4 I at 2.82 Å. At a charge of −1, it has 1 Hg at 2.77 Å, 1 Ag at 3.04 Å and 2 I at 3.15 Å, where Ag had 4 I at 2.82 Å (of which 2 I are now 3.52 to 4.18 Å away), and lies 1.9 Å off the site.", "By these energies the crystal can't form from I₂ at 1000 K and 1 bar (−1.06 eV for I), so, of the growths that its competing phases allow, the one that needs the least of that gas is taken, whether or not it is the best. These energies put the crystal 9 meV per atom above its competing phases of other formulas, which is within the functional's error, so it is taken as level with them, which narrows the chemical potentials' range or fixes them.", "The following capture's numbers are only for information, and aren't settled, since one of its two states is never stable. At a charge of 0 the defect can capture a hole from the valence-band top, which frees 1.63 eV. The atoms then move, by 6.7 amu^½ Å in mass-weighted distance, and give 0.62 eV to phonons, so the emission peaks at 1.01 eV. Of that relaxation, 0.11 eV is the correction for the cell's size, mostly for the ions' polarisation beyond it. The motion and its forces are only those within the cell. By the forces that set off that motion, the phonons' mean energy is 10 meV, and so the Huang–Rhys factor is 59. That makes the band 0.19 eV wide at half its height in the cold, and 0.42 eV at 300 K. The two states' parabolas cross 0.41 eV up, which is the classical barrier to capture without light. Any error in HSE06's gap passes into these energies. This capture is at the level (+1/0), 1.63 eV above the valence-band top and 0.40 eV below the conduction-band bottom. That isn't among the levels above, since the state at a charge of 0 misses being stable by 0.10 eV where it comes nearest. In that state the electron traps itself. 39% of its orbital is on one Hg, with 50% in all on four I nearby. The Hg's 4 bonds to I, of 2.82 Å, lengthen by 0.24 Å.", "With the Fermi level at the valence-band top, the formation energy is 0.91 eV at a charge of 0. By these runs that charge is never stable.", "With the Fermi level less than 0.72 eV above the valence-band top its energy is below zero, so it would form until it had pushed the Fermi level back.", "Another form of this crystal is 4 meV per atom lower, so this one may be unstable to a distortion that this supercell can't hold."], "on_the_method": {"known_error": "This sort of defect wasn't checked systematically, but donors' levels deeper than 0.1 eV were 0.4 eV from measured ones on average, and anion vacancies' 0.6 eV; formation energies were 0.5 eV off for Schottky and Frenkel pairs, nearly all in halides, and a like calculation of neutral oxygen vacancies was 0.8 eV off."}}, "run_times": {"this_property": ["Our DFT code, r²SCAN single point, 2 runs (7 atoms): 8 s (36 k-points) and 16 s (150 k-points) on 4 vCPUs (AMD EPYC).", "Our DFT code, r²SCAN single point with band energies, 2 runs (7 atoms, 36 k-points): 8 s (bands at 3 k-points) and 19 s (bands at 46 k-points) on 4 vCPUs (AMD EPYC).", "Our DFT code, HSE06 single point with band energies (7 atoms, 54 k-points, bands at 2 k-points): 78 s on 16 vCPUs (Intel Xeon).", "Our DFT code, r²SCAN single point with band energies (7 atoms, 5×5×5 k-mesh, bands at 4 k-points): 14 s on 4 vCPUs (Intel Xeon).", "Our DFT code, r²SCAN DFPT Γ-point phonons, permittivity and Born charges with their ground state (7 atoms, 5×5×5 k-mesh, further k-points of its own for the field's response): 60 s on 16 vCPUs (Intel Xeon).", "pydefect, finite-size charge corrections, 16 runs: 2 to 4 s each on 4 vCPUs, summing to 39 s.", "Its runs, timed or not, include those on the perfect crystal, and any on an element, but not those behind its hull of competing phases."]}}